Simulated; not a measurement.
{"formula": "K3Ce3PuSe8", "space_group": "R-3m", "property": "electric field gradients and quadrupole couplings", "method": {"name": "r²SCAN+rVV10", "program": "dft", "known_error": "In our tests on 74 crystals, none a known magnet or with a U, 83 quadrupole couplings lay typically 10% from the measured ones, but small ones can be far off, and in four salts with nearly degenerate d orbitals Fe's Mössbauer splittings were mostly 1.6 to 3 times too large."}, "notes": ["The gradients are for atoms at rest. Vzz is the tensor's principal value of largest size. A coupling is the size of eQVzz/h, for the isotope's tabulated quadrupole moment Q (Stone, IAEA, INDC(NDS)-0833, 2021). A site's number counts its element's sites in the structure's order.", "Spin–orbit coupling is left out, which can move the gradients at and beside Ce and Pu. In our tests it moved some heavy elements' by next to nothing, and Bi's in Bi₂Se₃ by over half.", "The remaining notes are on the crystal's structure and ground state.", "r²SCAN leaves the 4f electron of trivalent Ce at the Fermi level, which can make an insulator a metal. A partly filled 4f shell has several states in r²SCAN, and a calculation can end in one that is up to 0.1 eV per atom above the lowest.", "A partly filled 5f shell has several states in r²SCAN, and a calculation can end in one that is up to 0.1 eV per atom above the lowest, with another gap and another ranking of the magnetic orders.", "r²SCAN+rVV10 can give a metal moments that are too large, or that the real one lacks, and can choose the wrong order."], "caution": "Some of these results are doubtful; see the notes after them.", "values": {"sites": {"K": {"Vzz_1e21_V_per_m2": -1.1, "asymmetry": 0.31, "Vzz_axis": "along c", "isotope": "39K", "quadrupole_coupling_size_MHz": 1.6, "highest_NQR_line_MHz": 0.815}, "Ce": {"Vzz_1e21_V_per_m2": null}, "Pu": {"Vzz_1e21_V_per_m2": null}, "Se1": {"Vzz_1e21_V_per_m2": 0.9, "asymmetry": 0.01}, "Se2": {"Vzz_1e21_V_per_m2": null}}}, "structure": {"cell": {"a": 8.597, "c": 22.729}, "sites": [["K", "9d", 0.5, 0, 0.5], ["Ce", "9e", 0.5, 0, 0], ["Pu", "3a", 0, 0, 0], ["Se", "6c", 0, 0, 0.2624], ["Se", "18h", 0.1644, 0.8356, 0.0684]], "relaxed_in": "r²SCAN+rVV10", "starting_structure": "a calculated one from the Alexandria database"}, "ground_state": {"method": "r²SCAN+rVV10", "program": "dft", "energy_above_hull_meV_per_atom": 25, "magnetic_order": "ferromagnetic"}, "notes_on_the_results": {"notes": ["In 10²¹ V/m², Vzz comes out as +4.75 (asymmetry 0.52) at Ce and −13.8 (asymmetry 0.59) at Pu. That isn't given as a value, since the f shell may be partly filled, and this calculation can't be relied on for which of its orbitals are filled.", "In 10²¹ V/m², Vzz comes out as −1.22 (asymmetry 0.78) at Se2. That isn't given as a value, since it changes much with the k-points.", "At Se1, a coarser mesh of k-points may change the gradient by up to a quarter, or by 0.04 × 10²¹ V/m² where it is small.", "The gradients are those of the magnetic state, whose order, uneven filling of the orbitals or slight distortion can give a site a gradient or an asymmetry that the structure's symmetry forbids. Where it makes a site's atoms differ, the largest is given. Vzz runs from +4.20 to +4.75 at Ce and from −1.22 to −0.92 at Se2. An NQR line leaves out the hyperfine field of that order, which would split it.", "The remaining notes are on the crystal's structure and ground state.", "The ground state's moments on plutonium are the spins alone, without the orbital moments that spin–orbit coupling brings. The real moments on plutonium, and their order, may be quite different, or they may vanish.", "The ground state's Fermi level lies less than 0.1 eV below a gap of about 0.4 eV, with 1 hole between them for every 15 atoms. r²SCAN puts the filled 5f levels of plutonium too high and the empty ones too low, which can close a gap, and then makes its magnetic order unreliable."]}, "run_times": {"this_property": ["r²SCAN+rVV10 single point with electric field gradients (15 atoms, 384 k-points, spin-polarised): 2.2 h on 32 vCPUs (Intel Xeon).", "r²SCAN+rVV10 single point with electric field gradients (15 atoms, 192 k-points, spin-polarised): 5.6 min on 16 vCPUs (Intel Xeon).", "Together these used 71 vCPU-hours."]}}